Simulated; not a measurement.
{"formula": "NaLaTiO4", "space_group": "P4/nmm", "property": "surface energy and band edges", "of": {"face": "(0 0 1)", "termination": "Na, with O at 0.10 Å beneath it as cut"}, "method": {"name": "r²SCAN on a slab, with HSE06 for the band edges that are marked so", "program": "dft", "known_error": "In our tests on ten faces, ionisation energies were on average 0.4 eV off in HSE06 and 0.8 in r²SCAN, and up to 1.1 and 1.7 too low (MgO), and seven faces' affinities 0.3 and 0.4 eV off on average, and up to 0.9 and 1.2; the surface energy is untested."}, "notes": ["The cut breaks 14.2 Na–O (2.28 Å) bonds per nm², for the two new faces together.", "The slab is bare and stoichiometric. A learned potential (PET-OMat) chose its cut and starting positions, from which r²SCAN relaxed it, with its middle held. A reconstruction may have been missed.", "The remaining notes are on the crystal's structure and ground state.", "In a wide-gap oxide of Ti, V, Nb, Ta, Mo or W, the gap in r²SCAN is typically 0 to 15% below the measured edge of absorption, by our tests."], "values": {"surface_energy_J_per_m2": 0.45, "ionisation_energy_eV": 5.15, "electron_affinity_eV": 2.12, "ionisation_energy_hse06_eV": 5.9, "electron_affinity_hse06_eV": 1.65, "gap_at_face_eV": 3.02, "tensile_surface_stress_averaged_over_directions_N_per_m": 0.5, "outer_atoms_move_out_from_slab_middle_A": {"Na": -0.08}}, "structure": {"origin_choice": 2, "cell": {"a": 3.756, "c": 13.123}, "sites": [["Na", "2c", 0.25, 0.25, 0.0832], ["La", "2c", 0.25, 0.25, 0.3898], ["Ti", "2c", 0.25, 0.25, 0.777], ["O", "2c", 0.25, 0.25, 0.5709], ["O", "2c", 0.25, 0.25, 0.9094], ["O", "4f", 0.75, 0.25, 0.2593]], "relaxed_in": "r²SCAN", "starting_structure": "a calculated one from the Materials Project", "slab": {"atoms": 28, "thickness_A": 26.2, "surface_cell": {"a": 3.76, "b": 3.76, "gamma": 90.0}}}, "ground_state": {"method": "r²SCAN", "program": "dft", "energy_above_hull_meV_per_atom": 2, "magnetic_order": "none"}, "run_times": {"this_property": ["The learned potential PET-OMat, first guess at the structure, which DFT may not use (14 atoms): 14 s on 4 vCPUs (AMD EPYC).", "The learned potential PET-OMat, screening and relaxations of candidate slabs, 3 runs (at most 128 atoms): from 91 s (1 face) to 5.8 min (12 faces) on 16 vCPUs (AMD EPYC), summing to 11 min.", "r²SCAN relaxation in a fixed cell (14 atoms, 25 k-points, cell with vacuum, 5 steps): 14 s on 4 vCPUs (Intel Xeon 6975P-C).", "r²SCAN relaxation in a fixed cell, 5 runs (cell with vacuum): from 9 s (28 atoms, 25 k-points, 2 steps) to 81 s (84 atoms, 10 k-points, 14 steps) on 16 vCPUs (AMD EPYC), summing to 3.1 min.", "r²SCAN single point, 8 runs: from 7 s (14 atoms, 16 k-points, cell with vacuum) to 36 s (56 atoms, 4 k-points, cell with vacuum) on 4 vCPUs, summing to 1.9 min.", "r²SCAN single point, 4 runs (12 k-points, cell with vacuum): from 11 s (42 atoms) to 51 s (84 atoms) on 16 vCPUs (AMD EPYC), summing to 1.8 min.", "r²SCAN single point with band energies, 3 runs (cell with vacuum): from 12 s (28 atoms, 36 k-points, bands at 23 k-points) to 88 s (84 atoms, 12 k-points, bands at 21 k-points) on 16 vCPUs (AMD EPYC), summing to 2.4 min.", "r²SCAN single point with band energies (14 atoms, 36 k-points, bands at 1 k-point): 7 s on 4 vCPUs (AMD EPYC).", "HSE06 single point with band energies (14 atoms, 36 k-points, bands at 2 k-points): 15 s on 16 vCPUs (AMD EPYC).", "HSE06 single point, 3 runs (cell with vacuum): from 11 s (14 atoms, 16 k-points) to 74 s (56 atoms, 4 k-points) on 16 vCPUs (AMD EPYC), summing to 2.0 min.", "Together these used 5.6 vCPU-hours.", "These runs were for 3 cuts of its faces together."]}}